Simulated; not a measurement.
{"material": "amorphous As₁₇Te₈₃", "nominal_atomic_percent": {"As": 17.0, "Te": 83.0}, "how_its_cells_were_made": "A learned potential (a NEP) cooled 6 melts of about 100 atoms (starting temperature 1200 K) at 0.7 to 2.1 K/ps, under 0.3 GPa, and another, PET-MAD, annealed them. VASP, in r²SCAN+rVV10 without spin, then relaxed each glass's atoms and volume at 0 K. The melts were cooled under a load, which was chosen to bring six trial glasses near their measured densities. So fast a quench leaves more disorder than a real glass has, and the composition may really crystallise or unmix.", "cell": "Number 1 of 6. One cell's values scatter about the glass's.", "atoms_in_the_cell": {"As": 18, "Te": 86}, "structure": {"method": "A learned potential's quench, last relaxed in r²SCAN+rVV10 by our DFT code.", "cubic_cell_side_angstrom": 15.353, "positions_angstrom": {"As": [[14.9, 11.2, 15.33], [9.88, 4.66, 11.75], [11.08, 8.59, 4.54], [13.3, 11.25, 3.31], [4.18, 6.27, 13.73], [4.48, 4.23, 1.87], [9.94, 12.0, 5.23], [10.89, 10.68, 3.24], [5.7, 10.49, 0.87], [7.68, 4.53, 2.0], [9.13, 0.82, 4.88], [9.87, 15.35, 13.21], [7.63, 5.26, 14.98], [7.79, 13.24, 6.87], [2.89, 7.09, 0.4], [11.18, 3.38, 2.54], [9.94, 9.01, 11.62], [13.98, 9.49, 1.64]], "Te": [[11.02, 12.58, 0.13], [5.25, 7.42, 1.67], [6.72, 13.88, 11.29], [8.91, 2.11, 1.77], [13.16, 15.14, 10.65], [13.46, 8.63, 5.69], [6.84, 0.25, 8.23], [9.09, 14.1, 1.55], [1.34, 0.81, 0.52], [13.99, 5.09, 11.44], [7.76, 9.36, 15.05], [9.64, 6.17, 7.12], [7.4, 0.9, 12.76], [5.76, 1.18, 5.78], [3.75, 1.4, 12.5], [3.98, 14.02, 14.9], [9.69, 0.09, 7.39], [13.82, 4.5, 14.24], [12.07, 6.0, 9.47], [10.76, 2.91, 5.1], [13.2, 13.35, 1.66], [10.9, 14.39, 3.87], [5.28, 3.95, 14.61], [4.07, 15.05, 10.36], [15.2, 1.65, 10.89], [8.19, 8.17, 9.86], [4.3, 9.81, 9.96], [3.99, 6.3, 8.56], [14.71, 0.11, 14.09], [0.38, 9.21, 8.43], [2.75, 11.45, 5.17], [11.69, 8.89, 0.52], [6.05, 10.93, 6.97], [4.36, 1.69, 2.57], [6.39, 12.61, 14.73], [8.74, 3.73, 8.12], [4.64, 3.8, 7.42], [13.3, 1.85, 2.21], [6.67, 10.87, 3.32], [12.04, 8.88, 10.02], [10.17, 6.88, 13.14], [10.78, 1.21, 11.02], [6.17, 4.73, 5.25], [7.2, 7.15, 6.04], [13.53, 5.88, 5.84], [12.59, 1.9, 14.5], [6.28, 7.3, 11.75], [2.07, 5.3, 12.53], [14.0, 8.18, 12.31], [3.83, 7.5, 4.18], [1.16, 13.26, 9.84], [11.64, 6.23, 1.46], [1.76, 9.04, 10.82], [14.4, 11.57, 9.32], [1.33, 14.82, 7.41], [14.91, 2.97, 8.44], [0.96, 14.55, 2.81], [12.89, 14.49, 6.33], [6.36, 13.57, 3.54], [2.01, 4.69, 1.13], [3.39, 3.65, 10.79], [13.76, 2.01, 5.08], [2.22, 11.21, 2.44], [6.01, 9.9, 12.89], [15.25, 7.2, 14.69], [10.77, 12.62, 9.91], [9.59, 9.44, 6.55], [2.01, 6.89, 6.73], [9.28, 3.44, 14.06], [8.25, 11.61, 8.84], [4.14, 14.03, 5.36], [9.34, 6.3, 3.03], [11.89, 11.9, 7.01], [9.34, 12.87, 12.38], [3.9, 12.12, 8.37], [6.15, 0.97, 0.49], [13.4, 10.91, 13.23], [15.31, 5.42, 3.73], [12.15, 3.16, 8.45], [1.79, 10.05, 14.42], [2.47, 12.42, 13.18], [1.97, 4.3, 5.31], [7.54, 4.39, 10.52], [1.16, 1.44, 4.65], [0.2, 12.98, 5.75], [1.47, 8.53, 3.14]]}}, "density": {"method": "The volume that VASP's r²SCAN+rVV10 gave after the learned potential's quench.", "known_error": "It was about 4% under the measured density in 32 chalcogenide glasses and films.", "g_per_cm3": 5.65}, "thermal_conductivity": {"method": "Calculated by the harmonic theory of Allen and Feldman, in r²SCAN+rVV10 without spin, by our plane-wave PAW DFT code. That relaxed the cell's atoms again at its volume, to 0.003 eV/Å, and found its force constants by perturbation theory, at 300 eV and Γ. They were interpolated to 4×4×4 wavevectors. The long-ranged forces of the Born charges are left out in this cell, where the filled and empty levels at that k-point, which may be a defect's, lie within 0.5 eV, and the levels there are smeared by 0.05 eV. A mode's diffusivity sums its couplings to the others by the heat flux, and we gave that sum's delta function a Gaussian's standard deviation of 0.25 meV, which is four spacings of the lower half of the modes. The modes have Bose–Einstein statistics, and the structure is frozen at every temperature. Anharmonicity, the long free paths of sound waves, any electrons' heat and a film's interfaces are left out.", "known_error": "It usually reads low, and it failed its check on changes. For about 35 chalcogenide glasses and films at room temperature, it gave a median of about 0.75 of the measured value, and 0.6 to 1.15 for eight in ten. Most bulk selenides read about 0.7, as did Ge₂Sb₂Te₅, the best-measured film, while one laboratory's films and two Te-rich glasses mostly read high. It followed the changes among bulk Ge–Ga–Se glasses, but among like tellurides it did worse than assuming none. Other temperatures are unchecked, and many such glasses soften or crystallise below 600 K.", "at_300_k_w_per_m_k": 0.134, "along_x_y_and_z_at_300_k_w_per_m_k": [0.129, 0.142, 0.132], "by_temperature_w_per_m_k": {"100 K": 0.127, "150 K": 0.131, "200 K": 0.133, "250 K": 0.134, "300 K": 0.134, "400 K": 0.135, "500 K": 0.135, "600 K": 0.135}}, "notes_on_the_results": {"remarks": ["2 of the 6 melts showed Bragg peaks at first, and ended amorphous only when cooled again, faster."]}, "run_times": ["r²SCAN+rVV10 relaxation, perturbation theory and Allen–Feldman sums in our DFT code (104 atoms): 3,580 s on 16 vCPUs (AMD EPYC)."]}